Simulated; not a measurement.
{"formula": "Sc4CoAg", "space_group": "F-43m", "property": "magnetic ground state among collinear orders", "method": {"name": "r²SCAN", "program": "dft", "known_error": "On metals of V to Ni other than oxides and halides in our tests, it told rightly whether a magnet has a net moment or is an antiferromagnet in 82 of 96, made strong magnets' net moments 14% too large on average, and gave moments to 13 of 22 that have no magnetic order. Its competing phases and elements may have used any of our builds. Put on one zero, their energies agreed within 0.13 meV per atom in nine of ten, but about one magnetic run in fifty ended in another state."}, "notes": ["The moments are spins alone, and a site's is that within a sphere whose radius is about 0.4 of its atom's shortest bond.", "A label such as Sc1 counts that element's sites, in the structure's order.", "Moments that are too large can reverse the polarisation's sign, as they do in iron.", "r²SCAN puts the magnetic metals Cr, Fe and Co too low in energy beside many of their compounds, so one that has been made can seem unstable, most of all where that element is among its competing phases.", "In our tests r²SCAN made most magnetic metals' net moments too large, a few by over half. A weak moment can be several times too large, and even a large one may not be real."], "caution": "Some of these results are doubtful; see the notes after them.", "values": {"magnetic_order": "ferromagnetic", "kind_of_order_is_decided_in_this_method": false, "net_moment_μB_per_formula_unit": 0.16, "magnetisation_T": 0.015, "site_moments_μB": {"Sc1": 0.04, "Co": -0.11}, "spin_polarisation_at_fermi_level_percent": -3}, "structure": {"cell": {"a": 12.394}, "sites": [["Sc", "16e", 0.0999, 0.0999, 0.0999], ["Sc", "24f", 0.312, 0, 0], ["Sc", "24g", 0.5632, 0.25, 0.25], ["Co", "16e", 0.8922, 0.8922, 0.8922], ["Ag", "16e", 0.3326, 0.3326, 0.3326]], "relaxed_in": "r²SCAN", "starting_structure": "a calculated one from the Alexandria database"}, "ground_state": {"method": "r²SCAN", "program": "dft", "energy_above_hull_meV_per_atom": 13}, "notes_on_the_results": {"notes": ["The polarisation is averaged over about 0.1 eV, and is negative since it favours the minority spin.", "The magnetic order is undecided, since the lowest states are too close to rank with confidence. The values are for one of them. DFT often gives a metal weak moments that the real one lacks, so this one's may not be real.", "No state is clearly lower than this one, of those found from 11 collinear starts. With the full k-points, and relaxed only where that promised a gain, the best other state, which has no moments, lies 0.5 meV per Co higher. One rougher run, whose opposed spins are slight within the atomic spheres, ended 0.7 meV per Co above parallel spins, and isn't counted among the other states."]}}